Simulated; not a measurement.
{"material": "amorphous Sr₀.₈Mg₀.₂O₁ on 4H-SiC", "family": "amorphous insulators on GaN and silicon carbide", "design": {"channel": "4H-SiC", "host": "Sr", "guest": "Mg", "share": 0.2, "nitrogen": 0}, "what": "one cell of amorphous Sr₀.₈Mg₀.₂O₁", "formula": "Mg11Sr44O55", "method": "Quenched from the melt with the learned potential PET-MAD, which also gave the vibrations, and relaxed with its cell in r²SCAN (our DFT code). The gap with vibrations is from one snapshot, so its difference from the gap at rest is noisy. A gap is at Γ. It passes over one filled level for every 20 anions, and up to as many empty ones that are spread over fewer than ten atoms. Our DFT code is version 0.2.0, and VASP is version 6.6.1, in our patched build r10. PET-MAD gives forces in two ways, as the gradient of its energy and by a quicker direct prediction, which needn't agree with it. This cell was quenched with the gradient, and the glasses in the method's own check against measurements with the direct forces. The optical permittivity is from r²SCAN in VASP.", "check_against_measurements": {"summary": "Barriers for holes were compared with 18 photoemission values from three groups, mostly of simple oxides on GaN. A change of insulator within one group's values was 0.63 eV off, against 1.03 eV for predicting no change, but among the metal oxides alone it was hardly better than predicting no change. Barriers for electrons failed the same check (1.6 eV off, no better than no change), and oxynitrides, the interface's own dipole and the other properties are unchecked.", "properties": {"barrier for holes": {"bar": "missed, with an error in a change of 0.63 eV, where 0.5 was allowed and predicting no change gives 1.03", "least_change_taken_as_resolved": "0.65 eV"}}, "failed": {"barrier for electrons": "an error in a change of 1.63 eV, against a bar of 0.50 and 1.60 for predicting no change"}}, "known_limit": "Against 12 measured cases on GaN and SiC, ten of this method's conduction edges were within about 0.8 eV, as often high as low. MgO's was about 3 eV too low, and that of an oxide of Al and Ti 1.5 eV too high. So a change in the barrier for electrons between insulators was no better than predicting none.", "caveats": ["By our own rule, a cell is partly crystallised if its cations' strongest Bragg peak is over half a perfect crystal's. Glassy ones have 0.15 to 0.4 of it, and some lie between.", "The hybrid's gaps of these glasses can miss those of real films by about 2 eV either way. Silica's is 9.9 eV against a measured 8.9 (Afanas'ev and Stesmans, 2000), and MgO's barriers on GaN are 2.3 eV for holes and 0.1 for electrons, against a measured 1.2 and 2.8 (Supardan and colleagues, 2019)."], "quench_ps": 14.1, "partly_crystallised": false, "density_g_cm3": 4.274, "optical_permittivity_zz": 3.327, "gap_ev": {"r2scan": 3.053, "hse06": 3.951, "dielectric_dependent_pbe0": 5.103, "dielectric_dependent_pbe0_with_vibrations": 4.923}, "cations": {"Mg": {"anions_around": 4.0, "median_bond_angstrom": 1.977}, "Sr": {"anions_around": 5.364, "median_bond_angstrom": 2.529}}, "largest_force_left_ev_angstrom": 0.053, "structure_from_learned_potential": {"lattice_angstrom": [[12.473, 0.0, 0.0], [0.0, 12.473, 0.0], [0.0, 0.0, 12.473]], "sites_fractional": [["O", 0.7989, 0.7234, 0.3385], ["Sr", 0.5699, 0.3701, 0.2406], ["O", 0.5997, 0.9089, 0.2331], ["O", 0.8735, 0.6102, 0.1184], ["O", 0.6141, 0.2702, 0.8545], ["Sr", 0.0682, 0.3555, 0.1354], ["Sr", 0.2406, 0.1427, 0.3987], ["Sr", 0.3336, 0.9738, 0.6897], ["Sr", 0.7309, 0.9552, 0.6555], ["O", 0.2603, 0.9985, 0.5249], ["Sr", 0.0214, 0.6266, 0.9679], ["O", 0.7297, 0.8158, 0.0537], ["O", 0.5734, 0.2649, 0.6077], ["O", 0.5115, 0.5013, 0.5667], ["O", 0.8733, 0.1558, 0.9524], ["Sr", 0.8934, 0.7654, 0.51], ["Mg", 0.5789, 0.3325, 0.0006], ["O", 0.2846, 0.7491, 0.3719], ["Sr", 0.6682, 0.6855, 0.1882], ["O", 0.4498, 0.682, 0.8327], ["Mg", 0.3071, 0.7383, 0.7975], ["Mg", 0.2894, 0.9866, 0.9269], ["Sr", 0.9445, 0.3749, 0.5623], ["O", 0.3469, 0.7696, 0.6336], ["O", 0.7164, 0.7397, 0.6034], ["O", 0.9175, 0.9259, 0.7326], ["Sr", 0.0281, 0.0523, 0.1816], ["Sr", 0.8103, 0.0857, 0.3564], ["O", 0.5083, 0.6893, 0.0728], ["O", 0.8484, 0.9969, 0.1894], ["Sr", 0.5032, 0.134, 0.4886], ["Mg", 0.5518, 0.6154, 0.9327], ["O", 0.9498, 0.658, 0.7827], ["O", 0.6944, 0.3627, 0.0948], ["O", 0.1603, 0.0508, 0.0082], ["Sr", 0.7019, 0.0903, 0.8832], ["O", 0.9527, 0.2301, 0.2242], ["Mg", 0.6911, 0.2524, 0.7092], ["O", 0.991, 0.8261, 0.9684], ["Sr", 0.4067, 0.5817, 0.3903], ["Mg", 0.3284, 0.3333, 0.1371], ["O", 0.6416, 0.899, 0.8215], ["O", 0.3556, 0.2689, 0.4912], ["Sr", 0.5459, 0.8679, 0.9829], ["Sr", 0.1995, 0.2636, 0.647], ["Sr", 0.0757, 0.5775, 0.6327], ["Mg", 0.0027, 0.2224, 0.3741], ["Mg", 0.1832, 0.1737, 0.9063], ["O", 0.0692, 0.3964, 0.7054], ["Sr", 0.8797, 0.5367, 0.3085], ["O", 0.0903, 0.765, 0.549], ["Sr", 0.8021, 0.4862, 0.9982], ["O", 0.5404, 0.952, 0.5651], ["Sr", 0.4096, 0.2696, 0.8729], ["Sr", 0.9037, 0.8017, 0.1605], ["O", 0.2413, 0.8722, 0.8372], ["O", 0.7916, 0.1379, 0.7073], ["Sr", 0.9295, 0.2889, 0.8234], ["Sr", 0.7976, 0.1977, 0.1149], ["O", 0.0855, 0.8471, 0.2213], ["Sr", 0.5491, 0.7804, 0.6927], ["Sr", 0.0656, 0.8076, 0.7512], ["Sr", 0.9866, 0.019, 0.8912], ["Sr", 0.1275, 0.9014, 0.4056], ["Mg", 0.2383, 0.7173, 0.5236], ["Sr", 0.6622, 0.6044, 0.4705], ["O", 0.1919, 0.6481, 0.0709], ["O", 0.6924, 0.4697, 0.3427], ["O", 0.2268, 0.2546, 0.2286], ["O", 0.9908, 0.4266, 0.9595], ["Sr", 0.5891, 0.4486, 0.7641], ["O", 0.3748, 0.0197, 0.2994], ["Mg", 0.7154, 0.947, 0.1322], ["Sr", 0.1641, 0.4417, 0.8616], ["O", 0.242, 0.3061, 0.989], ["O", 0.8962, 0.5583, 0.5212], ["Sr", 0.3636, 0.5665, 0.0541], ["O", 0.6465, 0.0624, 0.0584], ["O", 0.6918, 0.5959, 0.8634], ["O", 0.6281, 0.1949, 0.3453], ["Sr", 0.4015, 0.8844, 0.4525], ["Sr", 0.6687, 0.8577, 0.4057], ["O", 0.0699, 0.4834, 0.2826], ["O", 0.4609, 0.2562, 0.0943], ["Sr", 0.303, 0.1025, 0.1326], ["O", 0.3162, 0.1096, 0.838], ["Sr", 0.3568, 0.5579, 0.6761], ["O", 0.0799, 0.1675, 0.7884], ["O", 0.3668, 0.9321, 0.0511], ["O", 0.103, 0.282, 0.4792], ["O", 0.2013, 0.6221, 0.787], ["O", 0.7709, 0.3875, 0.6876], ["Sr", 0.807, 0.7865, 0.878], ["Sr", 0.1685, 0.8379, 0.0453], ["Sr", 0.1483, 0.6559, 0.2563], ["Sr", 0.5368, 0.0941, 0.2075], ["O", 0.8726, 0.2287, 0.4658], ["Mg", 0.4446, 0.3525, 0.586], ["O", 0.0488, 0.0712, 0.3733], ["Sr", 0.9457, 0.0781, 0.5997], ["O", 0.827, 0.9543, 0.4882], ["O", 0.2473, 0.5595, 0.5141], ["Sr", 0.4227, 0.8278, 0.2134], ["Sr", 0.2158, 0.4016, 0.3817], ["Sr", 0.8045, 0.5826, 0.6987], ["O", 0.3552, 0.3711, 0.7201], ["O", 0.5007, 0.4617, 0.9451], ["Sr", 0.7059, 0.3272, 0.4747], ["O", 0.3717, 0.4645, 0.2242], ["O", 0.5353, 0.7171, 0.3665]]}, "structure_after_r2scan": {"lattice_angstrom": [[12.483, 0.134, 0.203], [0.134, 12.69, 0.07], [0.203, 0.07, 12.273]], "sites_fractional": [["O", 0.8002, 0.7231, 0.3365], ["Sr", 0.5697, 0.3719, 0.2416], ["O", 0.5941, 0.9151, 0.2398], ["O", 0.8666, 0.6135, 0.1135], ["O", 0.6132, 0.2696, 0.8539], ["Sr", 0.0706, 0.3515, 0.1348], ["Sr", 0.2421, 0.1415, 0.4007], ["Sr", 0.3361, 0.9716, 0.6894], ["Sr", 0.7305, 0.9533, 0.6563], ["O", 0.2593, 0.9969, 0.5272], ["Sr", 0.022, 0.625, 0.9701], ["O", 0.7302, 0.8214, 0.0585], ["O", 0.5732, 0.2695, 0.6101], ["O", 0.5102, 0.4972, 0.5594], ["O", 0.8703, 0.1547, 0.9469], ["Sr", 0.8945, 0.7638, 0.5061], ["Mg", 0.577, 0.3323, 0.9996], ["O", 0.2893, 0.7537, 0.3677], ["Sr", 0.6693, 0.6852, 0.1878], ["O", 0.4456, 0.6737, 0.8283], ["Mg", 0.3043, 0.7367, 0.7956], ["Mg", 0.2861, 0.9837, 0.927], ["Sr", 0.9458, 0.377, 0.5591], ["O", 0.3468, 0.7683, 0.6297], ["O", 0.7165, 0.7388, 0.6024], ["O", 0.9161, 0.9271, 0.7375], ["Sr", 0.0273, 0.0466, 0.1847], ["Sr", 0.8114, 0.0894, 0.36], ["O", 0.5088, 0.6901, 0.0735], ["O", 0.8467, 0.9967, 0.1927], ["Sr", 0.5096, 0.1359, 0.4982], ["Mg", 0.5493, 0.6144, 0.9317], ["O", 0.9473, 0.6599, 0.7826], ["O", 0.6936, 0.36, 0.0912], ["O", 0.1574, 0.0506, 0.0109], ["Sr", 0.7024, 0.0905, 0.8827], ["O", 0.9548, 0.225, 0.222], ["Mg", 0.6931, 0.2534, 0.7079], ["O", 0.9942, 0.8241, 0.9684], ["Sr", 0.4117, 0.5845, 0.3862], ["Mg", 0.3307, 0.3336, 0.1355], ["O", 0.6406, 0.8954, 0.8231], ["O", 0.3579, 0.2652, 0.4939], ["Sr", 0.5493, 0.8704, 0.9898], ["Sr", 0.1986, 0.2628, 0.6454], ["Sr", 0.0752, 0.5783, 0.6309], ["Mg", 0.0053, 0.2209, 0.373], ["Mg", 0.1833, 0.1721, 0.9075], ["O", 0.0688, 0.3985, 0.7033], ["Sr", 0.8804, 0.5388, 0.3045], ["O", 0.0907, 0.7635, 0.5469], ["Sr", 0.8007, 0.4867, 0.9969], ["O", 0.5365, 0.9521, 0.57], ["Sr", 0.4108, 0.2644, 0.8696], ["Sr", 0.9024, 0.8022, 0.1626], ["O", 0.2395, 0.8707, 0.8378], ["O", 0.7834, 0.1321, 0.6986], ["Sr", 0.9335, 0.2925, 0.8261], ["Sr", 0.7971, 0.1967, 0.1154], ["O", 0.0812, 0.8424, 0.2272], ["Sr", 0.5493, 0.7812, 0.6954], ["Sr", 0.0654, 0.8058, 0.7525], ["Sr", 0.9896, 0.0197, 0.8915], ["Sr", 0.1322, 0.9028, 0.407], ["Mg", 0.2406, 0.7183, 0.5214], ["Sr", 0.6636, 0.6056, 0.4706], ["O", 0.1883, 0.6485, 0.0759], ["O", 0.6921, 0.4744, 0.3368], ["O", 0.2295, 0.2569, 0.2306], ["O", 0.992, 0.426, 0.9603], ["Sr", 0.5878, 0.4477, 0.763], ["O", 0.3671, 0.0188, 0.2947], ["Mg", 0.714, 0.9504, 0.1377], ["Sr", 0.1692, 0.4395, 0.857], ["O", 0.2408, 0.301, 0.9874], ["O", 0.8993, 0.5601, 0.5181], ["Sr", 0.3628, 0.5702, 0.0565], ["O", 0.6477, 0.066, 0.0629], ["O", 0.6901, 0.5928, 0.8629], ["O", 0.6294, 0.1986, 0.3463], ["Sr", 0.4052, 0.8834, 0.4531], ["Sr", 0.671, 0.857, 0.4065], ["O", 0.0698, 0.4825, 0.2804], ["O", 0.4617, 0.2547, 0.0932], ["Sr", 0.3038, 0.1055, 0.1273], ["O", 0.3183, 0.1065, 0.8387], ["Sr", 0.3572, 0.5591, 0.6733], ["O", 0.0819, 0.1695, 0.7898], ["O", 0.3647, 0.9309, 0.0498], ["O", 0.1041, 0.2804, 0.4766], ["O", 0.1981, 0.6237, 0.7863], ["O", 0.7718, 0.3874, 0.6853], ["Sr", 0.811, 0.7894, 0.8791], ["Sr", 0.1684, 0.8341, 0.0473], ["Sr", 0.1479, 0.6551, 0.2666], ["Sr", 0.5331, 0.0991, 0.2127], ["O", 0.8728, 0.2323, 0.466], ["Mg", 0.4424, 0.3531, 0.5853], ["O", 0.0493, 0.0708, 0.3784], ["Sr", 0.9447, 0.0765, 0.5966], ["O", 0.8279, 0.9516, 0.4862], ["O", 0.2495, 0.563, 0.5084], ["Sr", 0.4195, 0.8337, 0.2145], ["Sr", 0.2189, 0.4004, 0.3781], ["Sr", 0.8057, 0.583, 0.6996], ["O", 0.3489, 0.374, 0.7221], ["O", 0.4986, 0.462, 0.9476], ["Sr", 0.7054, 0.3312, 0.4722], ["O", 0.3715, 0.462, 0.2245], ["O", 0.5393, 0.7192, 0.3714]]}, "run_times": ["r²SCAN and HSE06 on the channel's crystal in our DFT code (8 atoms): 8 s on 16 vCPUs (Intel Xeon).", "melt and quench of the insulator on the channel with PET-MAD, 10 runs (280 atoms): 1,104 to 1,965 s each on 16 vCPUs (AMD EPYC).", "r²SCAN relaxation of the stack in our DFT code, 10 runs (376 atoms): 377 to 716 s each on 16 vCPUs (Intel Xeon).", "melt, quench and vibrations of the glass with PET-MAD, on its energy's gradient, 6 runs (110 atoms): 3,801 to 3,908 s each on 4 vCPUs (AMD EPYC).", "r²SCAN relaxation of the glass in our DFT code, 6 runs (110 atoms): 100 to 618 s each on 16 vCPUs (AMD EPYC, Intel Xeon).", "levels of the glass in our DFT code, once with HSE06 and twice with dielectric-dependent PBE0, 6 runs (110 atoms): 324 to 875 s each on 16 vCPUs (AMD EPYC, Intel Xeon)."]}